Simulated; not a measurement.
{"formula": "Th2CoSi2", "space_group": "C2/m", "property": "relaxed structure and formation energy", "method": {"name": "r²SCAN", "program": "our DFT code", "known_error": "On magnetic metals in our tests, it missed measured formation enthalpies by 0.08 eV per atom and volumes by 2% on average. Its competing phases and elements may have used any of our builds. Put on one zero, their energies agreed within 0.13 meV per atom in nine of ten, but about one magnetic run in fifty ended in another state."}, "notes": ["A learned potential took the relaxation's first steps, and DFT finished it. No distortion of lower symmetry was looked for, except any that an order of spins or orbitals brings, so the crystal may be unstable against one.", "The values with spin–orbit coupling rest on a further run, with no atom moved and the spins started along c. All the others leave it out. In our tests on ThN and ThTe, the coupling raised the formation energy by 0.01 eV per atom in our DFT code, but by 0.06 and 0.03 in VASP.", "The hull is built from a list of measured and predicted phases of these elements, in the same method. Most of those were relaxed by a learned potential and then loosely by DFT, which in a few left the potential's cell as it was.", "In our tests the cohesive energies of 22 transition metals missed by 0.4 eV per atom on average, and a compound carries its elements' errors in proportion.", "In our tests the cohesive energies of Th to Cm missed by up to 1 eV per atom.", "The states at the Fermi level are averaged over about 0.1 eV.", "A label such as Th1 counts that element's sites, in the structure's order.", "The formation energy is relative to fcc Th, ferromagnetic fcc Co (lower in r²SCAN than its usual form) and diamond Si.", "Our list of phases has no other structure of this formula, so none was compared.", "r²SCAN puts the magnetic metals Cr, Fe and Co too low in energy beside many of their compounds, so one that has been made can seem unstable, most of all where that element is among its competing phases. In our tests, the formation energies of CoSb, Co₂P, Zr₂Co, HfCo₂, FeGe, FeSi and Cr₃Si lay about 0.1 to 0.2 eV per atom above measured ones, but those of Pt's alloys with Cr or Fe (CrPt₃, FePt, FePt₃ and Fe₃Pt) lay about as far below.", "Thorium has no stable isotope, so this crystal is radioactive.", "r²SCAN can give a metal moments that are too large, or that the real one lacks, and can choose the wrong order."], "caution": "Some of these results are doubtful; see the notes after them.", "values": {"formation_energy_eV_per_atom": -0.682, "energy_above_hull_meV_per_atom": 29, "cohesive_energy_eV_per_atom": 5.87, "band_gap_eV": 0.0, "states_at_fermi_level_per_eV_per_atom": 0.71, "unenhanced_sommerfeld_coefficient_mJ_per_K2_per_mol_of_atoms": 1.68, "density_g_per_cm3": 9.07, "volume_Å3_per_atom": 21.21, "magnetic_order": "antiferromagnetic", "kind_of_order_is_decided_in_this_method": false, "net_moment_μB_per_formula_unit": 0.0, "formation_energy_with_spin_orbit_eV_per_atom": -0.695, "band_gap_with_spin_orbit_eV": 0.0, "states_at_fermi_level_with_spin_orbit_per_eV_per_atom": 0.74, "dimensions_of_bonding": 3, "is_polar": false, "nearest_neighbours_Å": {"Co–Si": 2.35, "Th–Co": 2.89, "Th–Si": 2.92}, "neighbours": {"Th1": "2 Co at 2.89 Å, 6 Si at 2.92 to 3.16 Å and 8 Th at 3.55 to 4.06 Å", "Th2": "7 Si at 3.07 to 3.19 Å, 4 Co (1 at 3.13, 2 at 3.16 and 1 at 3.22 Å) and 8 Th (3 at 3.95, 4 at 4.06 and 1 at 4.17 Å)", "Co": "3 Si (1 at 2.35 and 2 at 2.36 Å) and 6 Th at 2.89 to 3.22 Å", "Si1": "2 Co at 2.36 Å, 1 Si at 2.40 Å and 6 Th at 2.92 to 3.19 Å", "Si2": "1 Co at 2.35 Å, 1 Si at 2.66 Å (Co–Si–Si 110°) and 7 Th (2 at 3.07, 2 at 3.15 and 3 at 3.16 Å)"}, "lowest_mixture_of_other_formulas": [{"formula": "Th3Si2", "space_group": "P4/mbm", "share_of_atoms": 0.5, "formation_energy_eV_per_atom": -0.683, "structure_is_from": "the Materials Project"}, {"formula": "ThCo2Si2", "space_group": "I4/mmm", "share_of_atoms": 0.5, "formation_energy_eV_per_atom": -0.74, "structure_is_from": "the Materials Project"}], "energy_above_that_mixture_meV_per_atom": 29}, "structure": {"cell": {"a": 10.902, "b": 4.056, "c": 10.751, "beta": 116.84}, "sites": [["Th", "4i", 0.1069, 0, 0.3954], ["Th", "4i", 0.2913, 0, 0.8599], ["Co", "4i", 0.4504, 0, 0.1952], ["Si", "4i", 0.0348, 0, 0.9089], ["Si", "4i", 0.388, 0, 0.3779]], "relaxed_in": "r²SCAN", "before_relaxation": {"source": "a calculated one from the Alexandria database", "space_group": "C2/m", "cell": {"a": 10.896, "b": 4.045, "c": 10.772, "beta": 117.64}, "sites": [["Th", "4i", 0.1104, 0, 0.397], ["Th", "4i", 0.2878, 0, 0.859], ["Co", "4i", 0.4511, 0, 0.1953], ["Si", "4i", 0.0337, 0, 0.9088], ["Si", "4i", 0.3901, 0, 0.3804]]}}, "notes_on_the_results": {"notes": ["The relaxed crystal is itself among the listed phases, one from Alexandria.", "The magnetic order is undecided, since the lowest states are too close to rank with confidence."]}, "run_times": {"relaxation_and_ground_state": ["The learned potential PET-OMat, first guess at the structure, which DFT may not use (10 atoms): 10 s on 4 vCPUs (AMD EPYC).", "Our DFT code, r²SCAN single point, 2 runs (10 atoms): 27 s (240 k-points, light settings) and 28 s (48 k-points, spin-polarised) on 4 vCPUs (Intel Xeon).", "Our DFT code, r²SCAN single point, 18 runs (spin-polarised): from 12 s (10 atoms, 240 k-points, light settings) to 1.9 min (20 atoms, 120 k-points, light settings) on 16 vCPUs (Intel Xeon), summing to 15 min.", "Our DFT code, r²SCAN relaxation, 2 runs (spin-polarised): 53 s (10 atoms, 240 k-points, 6 steps) and 73 s (20 atoms, 108 k-points, 8 steps) on 16 vCPUs (Intel Xeon).", "Our DFT code, r²SCAN single point (20 atoms, 120 k-points, spin-polarised, light settings): 3.4 min on 16 vCPUs (Intel Xeon).", "Our DFT code, r²SCAN single point with band energies (20 atoms, 256 k-points, bands at 168 k-points, spin-polarised): 4.3 min on 16 vCPUs (Intel Xeon).", "Our DFT code, r²SCAN single point with density of states (20 atoms, 60 k-points, 480-point k-mesh for the density of states, spin-polarised): 77 s on 16 vCPUs (Intel Xeon).", "Our DFT code, r²SCAN+SOC single point with density of states (20 atoms, 60 k-points, 480-point k-mesh for the density of states): 6.9 min on 16 vCPUs (Intel Xeon).", "Together these used 9.0 vCPU-hours."]}}